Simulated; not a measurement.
{"formula": "V2CoNi6", "space_group": "Fmmm", "property": "Bader charges", "method": {"name": "r²SCAN, with Bader's analysis of the density", "program": "our DFT code", "known_error": "In our tests on over 100 crystals, our DFT code's and VASP's mean charges of an element differed by 0.01 e in the median, and by about 0.3 e at most, in perchlorates, where our DFT code's match a calculation with all the electrons."}, "notes": ["Sites are numbered by element in the order of the structure's list, and are given only where an element's atoms differ by 0.05 e or more.", "A Bader charge is not an oxidation state: in a salt it's usually smaller, and in an alloy it also counts how the atoms share the space.", "Our own script averages the atoms' charges, and gives any maximum of the density on a bond between two like atoms of a non-metal or metalloid to those atoms.", "Electrons between the atoms, as in an electride, count as an atom's unless the density has a maximum there.", "The remaining notes are on the crystal's structure and ground state.", "r²SCAN puts the magnetic metals Cr, Fe and Co too low in energy beside many of their compounds, so one that has been made can seem unstable, most of all where that element is among its competing phases.", "r²SCAN can give a metal moments that are too large, or that the real one lacks, and can choose the wrong order."], "values": {"mean_charges_e": {"V": 1.06, "Co": -0.23, "Ni": -0.32}, "charges_of_unlike_sites_e": {"Ni1": -0.27, "Ni2": -0.34}, "mean_basin_volumes_Å3": {"V": 9.2, "Co": 11.1, "Ni": 11.5}}, "structure": {"cell": {"a": 3.527, "b": 10.446, "c": 10.692}, "sites": [["V", "8i", 0, 0, 0.3439], ["Co", "4a", 0, 0, 0], ["Ni", "8h", 0, 0.3308, 0], ["Ni", "16m", 0, 0.1644, 0.1686]], "relaxed_in": "r²SCAN", "starting_structure": "a calculated one from the Alexandria database"}, "ground_state": {"method": "r²SCAN", "program": "our DFT code", "energy_above_hull_meV_per_atom": 104, "magnetic_order": "antiferromagnetic"}, "run_times": {"this_property": ["Our DFT code, r²SCAN single point with Bader charges (18 atoms, 450 k-points, spin-polarised): 2.1 min on 16 vCPUs (AMD EPYC)."]}}